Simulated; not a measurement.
{"formula": "CaCu(AsO4)(OH)", "space_group": "P2_12_12_1", "property": "orbital make-up of the electronic states", "method": {"name": "r²SCAN+U (U = 3 eV on Cu), with Löwdin's projections of the states", "program": "our DFT code", "known_error": "In our tests on eleven compounds of Cr to Ni, VASP's U, which acts on other orbitals than our DFT code's, gave the d states 1 to 9 points more of the valence edge, in one made the lowest empty state another band's, and moved the d states' centre up by up to 0.4 eV and the anion's p down by up to 0.6 in the five where those were compared, while another choice of orbitals often changes a share by 10 to 60% of itself."}, "notes": ["Our DFT code projects the states on free atoms' orbitals, made orthogonal by Löwdin's method, and our own script averages over energy, so counts and shares are approximate.", "A shell's centre is the mean energy of the middle 80% of its filled states, over all its element's atoms, and its marks are the means around their 10% and 90% points. Its count includes its share of the bonds, so a formally empty shell has one too.", "What a shell has below the lowest energy that is counted, as in the 2s bands of N, O and F, is left out, so its count can be short.", "Energies are from the valence-band top, and states are counted down to −12 eV, or −17 for As 4s. A shell may have gaps between its marks, so its centre is a mean and needn't be a level. Weight in a distant band can pull a mark far out, and the centre too.", "The U lowers the filled states of the shell that it acts on and raises the empty ones, so these figures depend on its size.", "The shares of the highest filled and the lowest empty state are means over any states that are degenerate with them. Those within 0.3 eV can differ, since a flatter band nearby can outweigh that state.", "The rest of the states lies in shells that aren't named, such as most elements' outer s, or in no orbital, as between the atoms. Most metals' empty p shells aren't projected on, so their neighbours' counts and shares take in part of that weight.", "The empty d shell of Ca is projected on for the shares, and not for the counts.", "The d shell of Ca is wide enough to take in part of the neighbours' states, so its weight in the filled states can be too high.", "The remaining notes are on the crystal's structure and ground state.", "In our tests on ten oxides and oxychlorides of divalent Cu, the gap in r²SCAN with a U missed measured ones by 0.4 eV on average, and was from 1.0 too narrow to 0.4 too wide.", "r²SCAN+U can choose the wrong magnetic order, or give one to a crystal that really has none."], "caution": "The crystal's structure or ground state is in some doubt; see the notes after the results.", "values": {"filled_shells": {"Cu 3d": {"electrons_per_atom": 9.2, "centre_eV": -3.18, "lower_mark_eV": -5.5, "upper_mark_eV": -1.1}, "H 1s": {"electrons_per_atom": 0.3, "centre_eV": -6.55, "lower_mark_eV": -8.1, "upper_mark_eV": -3.5}, "As 4s": {"electrons_per_atom": 0.5, "centre_eV": -8.72, "lower_mark_eV": -9.0, "upper_mark_eV": -7.0}, "As 4p": {"electrons_per_atom": 1.2, "centre_eV": -4.93, "lower_mark_eV": -6.1, "upper_mark_eV": -3.0}, "O 2p": {"electrons_per_atom": 5.1, "centre_eV": -2.9, "lower_mark_eV": -6.3, "upper_mark_eV": -0.9}}, "shares_within_0.3_eV_of_the_valence_band_top_percent": {"O 2p": 66, "Cu 3d": 31, "the rest": 3}, "shares_within_0.3_eV_of_the_conduction_band_bottom_percent": {"Cu 3d": 68, "O 2p": 22, "As 4p": 1, "As 4s": 1, "Ca 3d": 1, "the rest": 8}, "shares_of_the_highest_filled_state_percent": {"O 2p": 74, "Cu 3d": 24, "the rest": 2}, "shares_of_the_lowest_empty_state_percent": {"Cu 3d": 70, "O 2p": 20, "As 4p": 1, "As 4s": 1, "the rest": 8}}, "structure": {"cell": {"a": 5.822, "b": 7.378, "c": 9.241}, "sites": [["Ca", "4a", 0.0215, 0.133, 0.1762], ["Cu", "4a", 0.2502, 0.2544, 0.4997], ["H", "4a", -0.0143, 0.4924, 0.018], ["As", "4a", 0.0155, 0.6191, 0.6682], ["O", "4a", 0.0036, 0.1098, 0.4317], ["O", "4a", 0.005, 0.94, 0.9513], ["O", "4a", 0.0877, 0.7916, 0.5569], ["O", "4a", 0.236, 0.141, 0.7432], ["O", "4a", 0.2438, 0.6007, 0.7802]], "relaxed_in": "r²SCAN+U (U = 3 eV on Cu)", "starting_structure": "a measured one from the Crystallography Open Database"}, "ground_state": {"method": "r²SCAN+U", "program": "our DFT code", "energy_above_hull_meV_per_atom": 0, "magnetic_order": "antiferromagnetic", "kind_of_order_is_decided_in_this_method": false}, "notes_on_the_results": {"notes": ["The remaining notes are on the crystal's structure and ground state.", "The magnetic order is undecided, since the lowest states are too close to rank with confidence.", "The gap depends on the order: in r²SCAN+U and on the same k-points, another state, with a net moment of 1.0 μB per formula unit, has a gap that is 0.13 eV narrower.", "The electrons with a U may settle in several states, and this is the lowest that a search found in this cell."]}, "run_times": {"this_property": ["Our DFT code, r²SCAN+U single point with density of states, 2 runs (36 atoms, 60 k-points, 480-point k-mesh for the density of states, spin-polarised): 11 to 15 min each on 16 vCPUs (AMD EPYC).", "Of these, the runs added for the analysis of the shells (methods run: r²SCAN+U) used 2.8 vCPU-hours.", "Of these, the runs added for the analysis of the band edges (methods run: r²SCAN+U) used 4.0 vCPU-hours.", "A calculation may also rest on runs that weren't added for it."]}}